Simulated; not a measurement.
{"formula": "NiCO3", "space_group": "R-3c", "property": "relaxed structure and ground state", "method": {"name": "r²SCAN+D4", "program": "dft", "in_general": "The crystal is relaxed with density functional theory in a plane-wave PAW code, using r²SCAN+D4, with spin. That is r²SCAN, a meta-GGA functional, with the D4 correction for dispersion forces. DFT starts from a learned potential's guess (PET-MAD or PET-OMat) where that lies near the starting structure, and from the starting structure too where the guess goes far. A few collinear magnetic orders are tried wherever a moment survives, and the relaxation keeps the starting symmetry unless such an order lowers it. All this is at 0 K, for perfectly ordered crystals, without zero-point energy, spin–orbit coupling or a Hubbard U. D4 adds an attraction between pairs of atoms, whose strength goes by their elements, their numbers of neighbours and their estimated charges, and a term for triples. For many elements the pairs' strength can change abruptly with the number of neighbours, which put steps of up to 40 meV per atom in the energies of their measured crystals as we scaled the cells. Such steps turned up with Be, Na, Mg, K, Ca, Cr, Mn, Fe, Co, Ni, Rb, Sr, Tc, Ru, Pd, In, Sn, Cs, Ba, Eu, Re, Os, Tl and Pb, though seldom with some of them. Smaller ones, of up to about 7 meV per atom, also turned up with some of the other elements, most often Mo and W."}, "notes": ["The dispersion term of r²SCAN+D4 can change abruptly with an atom's number of neighbours. As we scaled measured crystals' cells, this put steps of up to 12 meV per atom in the energies of some with Ni. We didn't check this crystal or its elements' references for such a step. One could make its cell and energy wrong."], "values": {"volume_Å3_per_atom": 8.84, "density_g_per_cm3": 4.46, "formation_energy_eV_per_atom": -1.442, "band_gap_eV": 3.05, "least_direct_gap_eV": 3.08, "magnetic_order": "antiferromagnetic", "net_spin_moment_μB_per_formula_unit": 0.0, "largest_atomic_spin_moment_μB": 1.67}, "structure": {"cell": {"a": 4.584, "c": 14.565}, "sites": [["Ni", "6b", 0, 0, 0], ["C", "6a", 0, 0, 0.25], ["O", "18e", 0.28, 0, 0.25]], "relaxed_in": "r²SCAN+D4", "starting_structure": "a measured one from the Crystallography Open Database", "before_relaxation": {"space_group": "R-3c", "cell": {"a": 4.612, "c": 14.735}, "sites": [["Ni", "6b", 0, 0, 0], ["C", "6a", 0, 0, 0.25], ["O", "18e", 0.2799, 0, 0.25]]}}, "measured": ["Measured at an unlisted temperature: a = 4.612 Å and c = 14.735 Å (Pertlik, Acta Crystallographica C, 1986; COD 9007712). The relaxed volume is 2.4% smaller. In the measured cell, the relaxed fractional coordinates put every atom within 0.01 Å of its measured place."], "notes_on_the_results": {"notes": ["Relaxed NiCO₃: space group R-3c, 10 atoms in the primitive cell, 8.84 Å³ per atom, 4.46 g/cm³", "Neighbours: Ni has 6 O at 2.06 Å [NiO₆ octahedron]. C has 3 O at 1.28 Å. O has 1 C at 1.28 Å and 2 Ni at 2.06 Å. The shortest Ni–Ni distance is 3.59 Å.", "Formation energy: −1.442 eV per atom, from ferromagnetic fcc Ni (space group Fm-3m), graphite (space group P6_3/mmc) and O₂ molecules.", "Magnetism: antiferromagnetic, with no net moment. Spins are opposed in all of the Ni–Ni pairs at 3.59 Å and in none at 4.58 Å. The spins form alternating (001) layers, 2.4 Å apart. The moments within atomic spheres, whose radii are about 0.4 of each atom's shortest bond and so grow with it, are Ni ±1.67 μB.", "This is the lowest state found from seven collinear starts. On the structure relaxed from parallel spins, rougher runs with fewer k-points give the states these energies in meV per Ni, by the share of Ni–Ni pairs that are opposed: this order (all at 3.59 Å and none at 4.58 Å), −8.8; 2/3 at 3.59 Å and 2/3 at 4.58 Å, −5.0; half at 3.59 Å and none at 4.58 Å, −4.3; half at 3.59 Å and 2/3 at 4.58 Å, −2.2; parallel, 0. With the full k-points, and relaxed only where that promised a gain, this state lies 8.8 meV per Ni below parallel spins. This order promised next to none, so its structure is the one to which the parallel start relaxed. The list leaves out further states, from +0.9 up.", "Band gap (r²SCAN+D4): 3.05 eV, indirect, from a point near k = (0.2, 0.18, 0.89) to a point near k = (0.07, 0.36, 0.44). The least direct gap is 3.08 eV, at the zone-boundary point k = (0, 0.5, 1). Here k is in the reciprocal axes of the conventional cell."]}, "run_times": {"this_calculation": ["r²SCAN+D4 single point, 12 runs: from 2 s (10 atoms, 108 k-points, light settings) to 21 s (10 atoms, 448 k-points, spin-polarised) on 4 vCPUs, summing to 2.1 min.", "r²SCAN+D4 relaxation (10 atoms, 100 k-points, spin-polarised, 5 steps): 86 s on 4 vCPUs (Intel Xeon).", "r²SCAN+D4 single point with band energies, 2 runs (10 atoms, 448 k-points, spin-polarised): 7 s (bands at 85 k-points) and 8 s (bands at 141 k-points) on 16 vCPUs (AMD EPYC).", "Together these used 18 vCPU-minutes."]}}